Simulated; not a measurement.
{"material": "amorphous SiO₂/largely crystalline HfO₂ with an oxide layer of 50% Dy and 50% Nb", "family": "dipole layers between amorphous silica and largely crystalline hafnia", "design": {"dopant": "Dy", "codopant": "Nb", "share": 50}, "added_cations_1e14_per_cm2": {"Dy": 3.63, "Nb": 3.63}, "method": "Learned potentials made this structure. NEP89 quenched the two films, and PET-MAD relaxed them, and then, with every mass set to 25 u, melted the middle of the stack at 5000 K, held it at 3200 K for 4.5 ps, cooled it to 1400 K in 9 ps and then to 100 K, and relaxed it. r²SCAN in our DFT code at 500 eV (PAW, Γ point, dipole correction) then relaxed it for up to 12 steps, towards 0.12 eV/Å. Atoms tagged 0 stayed where the potentials put them, and those tagged 2 moved as one body. The undoped stacks' and crystalline oxides' values were calculated beforehand in our DFT code, with the same PAW files. A threshold shift is the vacuum step of a blank, which is the same stack with a layer of HfO₂, less this stack's. The learned potential is poor for open 4f shells, so it melted Y in place of Dy, and only the DFT relaxation tells the two apart. There Dy is trivalent, with its 4f electrons held in the core, so their levels are left out of the gap.", "check_against_measurements": "This method missed its check: for six elements, differences between mean shifts were 0.32 V off, where 0.25 was allowed and predicting no change gives 0.44. That supports a large change's direction, and not its size. The other quantities are unchecked. Measured with Dy alone, in other stacks: about −0.25 V from a 1 nm cap, of which an unknown share reached the interface (Van Elshocht et al., Journal of Vacuum Science and Technology B 27, 209, 2009). No measured shift was compared for Nb.", "limits": "There is no silicon channel, gate metal or fixed charge, and the layer was put at the interface by hand. The potentials have no explicit long-range electrostatics. PET-MAD's energies favour large dipoles more than r²SCAN's do, so it probably exaggerates differences between layers. The slab's free faces can set its gap. The melt's height is fixed by an assumed volume for each oxide, which the added thickness mostly repeats.", "note": "This is one small glass. Its step scatters from glass to glass by 0.6 to 1.2 V, depending on the layer, so only the mean of many is a prediction. A state's shares are as our DFT code divides it among the atoms, and another division would give other shares.", "caution": "Some of these results are doubtful; see the notes after them.", "zero_of_the_shifts": "The blank only adds HfO₂ to HfO₂, which should shift nothing, yet its vacuum step lies 0.26 ± 0.05 V from that of the stack with no layer, for an unknown cause. So the zero of these shifts is unsure by about that much, and those from the blank were mostly more negative than the measured ones.", "threshold_shift_of_all_cells_V": {"mean": -0.308, "standard_error": 0.074, "cells": 126, "mean_from_the_stack_with_no_layer": -0.041}, "r2SCAN": {"vacuum_step_hafnia_less_silica_eV": -0.856, "slab_gap_eV": 3.168, "highest_filled_state_shares": {"Si": 0.0, "O": 0.95, "Hf": 0.05, "Nb": 0.0, "Dy": 0.0}, "lowest_empty_state_shares": {"Si": 0.04, "O": 0.33, "Hf": 0.0, "Nb": 0.62, "Dy": 0.01}, "threshold_shift_V": -0.54, "largest_force_left_eV_per_angstrom": 0.092, "dopants": {"Dy": {"effective_coordination_number": 4.85, "oxygen_bond_angstrom": 2.232, "share_of_its_oxygens_on_Si": 0.18, "share_of_its_oxygens_on_Hf": 0.47}, "Nb": {"effective_coordination_number": 4.15, "oxygen_bond_angstrom": 1.885, "share_of_its_oxygens_on_Si": 0.29, "share_of_its_oxygens_on_Hf": 0.35}}, "Si_O_Si_bridges": 44, "oxygens_on_one_Si": 8, "O_O_bonds": 0}, "structure_from_the_learned_potentials": {"cell_angstrom": [10.5, 10.5, 29.0], "elements": "Si O O Si O O O O O O O O O O Si O O O O Si O Si O Si O O O Si O O Si O Si Si O O O O O Si O O Si Si Si Si Si O O O O O O Si Si O O O Si Si Si Si O O O O O O Si Si O O O O Hf O O Hf Hf O O Hf O O O O O Hf Hf O O Hf Hf O O Hf O O O O O Hf O O O Hf Hf Hf O O Hf O O O Hf O O O O O O O O Hf O Hf Hf Hf Hf O O O O O O O O Hf Hf Hf Hf O O O Nb Dy O O O Nb Dy Nb Dy O O O O Dy O O O O O Nb O O O O", "tags": "100111110011010010000000101011011001100100010100000110010011110011111001221221222221111112221121211121212221121212221122112211212111221212221111111111111111111111111111", "positions_angstrom": [[5.617, 4.822, 9.551], [6.033, 1.217, 6.099], [3.886, 8.082, 8.415], [3.322, 4.492, 11.4], [0.987, 1.456, 11.657], [2.711, 8.323, 11.869], [9.988, 0.53, 9.691], [6.648, 3.669, 9.257], [4.447, 2.524, 7.826], [1.002, 2.716, 5.062], [2.007, 5.155, 10.822], [7.933, 3.289, 11.558], [8.086, 0.843, 7.785], [1.521, 8.002, 9.567], [3.244, 1.565, 8.355], [6.092, 9.52, 7.631], [10.365, 4.447, 12.254], [9.304, 9.105, 7.834], [6.905, 5.936, 5.828], [1.547, 9.244, 5.666], [5.449, 5.414, 8.078], [9.769, 4.477, 8.295], [0.288, 3.91, 7.195], [2.596, 6.413, 5.789], [7.04, 1.367, 10.149], [10.462, 9.365, 5.387], [7.922, 9.516, 9.926], [6.982, 0.121, 6.801], [2.976, 3.091, 12.139], [4.25, 4.2, 10.118], [2.14, 1.703, 5.677], [0.344, 6.907, 11.626], [5.574, 6.161, 12.217], [4.805, 9.402, 8.602], [7.857, 9.764, 5.733], [9.061, 3.167, 9.05], [5.408, 7.78, 12.318], [8.753, 5.523, 7.605], [1.642, 5.239, 5.191], [2.557, 1.722, 11.419], [5.622, 3.816, 5.926], [9.032, 7.354, 5.77], [8.516, 5.862, 6.041], [8.017, 0.078, 13.367], [4.952, 2.414, 6.275], [10.34, 0.399, 11.279], [9.152, 8.893, 6.199], [4.192, 6.049, 5.77], [2.104, 0.169, 5.125], [2.278, 7.878, 5.084], [9.487, 4.816, 5.18], [2.762, 1.856, 9.832], [0.403, 9.434, 11.556], [5.515, 5.344, 6.442], [2.284, 7.912, 8.166], [5.321, 9.685, 10.192], [2.138, 6.531, 7.344], [2.01, 1.713, 7.313], [8.853, 10.293, 8.811], [1.233, 8.131, 11.146], [0.424, 5.358, 11.093], [7.777, 2.871, 10.042], [3.814, 0.082, 8.193], [1.738, 9.137, 7.27], [10.35, 5.292, 9.572], [7.512, 1.215, 14.407], [6.134, 5.86, 10.714], [3.517, 0.533, 11.973], [6.789, 10.382, 10.675], [0.465, 4.179, 5.605], [3.65, 2.209, 5.328], [6.683, 10.22, 12.319], [7.347, 10.13, 23.871], [2.099, 3.119, 23.889], [7.544, 8.433, 19.738], [2.099, 10.124, 23.877], [4.542, 6.616, 23.938], [2.344, 8.336, 19.712], [5.971, 3.119, 22.397], [9.786, 3.123, 23.935], [7.346, 3.126, 23.865], [0.726, 10.124, 22.405], [9.788, 6.626, 23.929], [8.783, 6.798, 19.698], [8.969, 1.417, 18.258], [1.002, 10.168, 20.247], [3.516, 3.084, 20.103], [5.006, 3.145, 18.632], [7.691, 4.929, 19.802], [2.099, 6.626, 23.887], [4.542, 3.114, 23.933], [0.728, 3.125, 22.414], [2.403, 4.846, 19.813], [8.641, 8.935, 17.873], [10.111, 4.874, 22.119], [4.995, 10.182, 18.494], [2.135, 8.372, 21.925], [3.476, 10.057, 19.881], [8.79, 10.1, 20.081], [3.521, 6.651, 19.988], [7.383, 8.373, 21.92], [4.972, 6.501, 18.56], [10.11, 8.375, 22.113], [6.141, 8.303, 18.266], [2.138, 4.876, 21.932], [8.641, 8.374, 23.502], [3.391, 1.366, 23.51], [7.677, 1.385, 19.887], [0.996, 6.568, 20.202], [7.385, 4.882, 21.916], [2.41, 1.367, 19.769], [4.542, 10.116, 23.935], [8.782, 3.144, 20.085], [9.788, 10.124, 23.928], [8.638, 1.374, 23.499], [7.382, 1.375, 21.913], [1.055, 4.838, 18.272], [6.261, 6.644, 20.253], [10.11, 1.377, 22.115], [4.855, 1.367, 22.114], [6.223, 10.129, 20.215], [5.125, 6.059, 16.213], [4.86, 4.87, 22.122], [3.391, 8.366, 23.511], [6.253, 3.111, 20.281], [10.322, 6.472, 18.379], [8.638, 4.874, 23.502], [10.22, 10.18, 18.604], [5.972, 10.12, 22.402], [1.008, 3.101, 20.237], [6.41, 1.403, 18.332], [7.214, 7.949, 15.719], [2.135, 1.379, 21.925], [4.858, 8.368, 22.12], [6.318, 4.867, 18.389], [7.348, 6.625, 23.881], [4.795, 3.486, 14.232], [0.729, 6.625, 22.41], [5.977, 6.62, 22.408], [3.394, 4.867, 23.515], [10.232, 3.166, 18.605], [10.21, 10.246, 16.356], [3.8, 4.798, 18.298], [4.082, 5.533, 12.369], [0.544, 1.411, 15.804], [5.102, 8.286, 15.895], [5.594, 3.02, 16.542], [6.394, 5.682, 13.516], [9.02, 0.689, 12.19], [8.892, 8.542, 15.979], [4.428, 1.515, 15.308], [4.244, 9.272, 12.353], [7.67, 2.117, 16.476], [2.364, 1.465, 15.554], [3.839, 1.435, 18.212], [3.739, 8.273, 17.931], [8.747, 9.373, 14.13], [9.001, 3.279, 13.332], [7.669, 3.926, 15.144], [5.296, 10.358, 16.461], [0.793, 8.38, 18.377], [10.385, 1.718, 14.172], [10.052, 2.865, 16.506], [5.883, 4.614, 15.125], [9.046, 4.808, 18.232], [4.226, 9.502, 14.14], [1.023, 1.358, 18.219], [9.898, 7.057, 16.358]]}, "structure_after_r2SCAN": {"cell_angstrom": [10.5, 10.5, 29.0], "elements": "Si O O Si O O O O O O O O O O Si O O O O Si O Si O Si O O O Si O O Si O Si Si O O O O O Si O O Si Si Si Si Si O O O O O O Si Si O O O Si Si Si Si O O O O O O Si Si O O O O Hf O O Hf Hf O O Hf O O O O O Hf Hf O O Hf Hf O O Hf O O O O O Hf O O O Hf Hf Hf O O Hf O O O Hf O O O O O O O O Hf O Hf Hf Hf Hf O O O O O O O O Hf Hf Hf Hf O O O Nb Dy O O O Nb Dy Nb Dy O O O O Dy O O O O O Nb O O O O", "tags": "100111110011010010000000101011011001100100010100000110010011110011111001221221222221111112221121211121212221121212221122112211212111221212221111111111111111111111111111", "positions_angstrom": [[5.664, 4.824, 9.538], [6.033, 1.217, 6.099], [3.886, 8.082, 8.415], [3.386, 4.527, 11.389], [1.047, 1.457, 11.591], [2.719, 8.353, 11.869], [10.07, 0.525, 9.61], [6.716, 3.7, 9.216], [4.447, 2.524, 7.826], [1.002, 2.716, 5.062], [2.112, 5.239, 10.76], [7.975, 3.329, 11.542], [8.086, 0.843, 7.785], [1.521, 8.01, 9.563], [3.244, 1.565, 8.355], [6.092, 9.52, 7.631], [10.528, 4.378, 12.162], [9.304, 9.105, 7.834], [6.905, 5.936, 5.828], [1.547, 9.244, 5.666], [5.449, 5.414, 8.078], [9.769, 4.477, 8.295], [0.288, 3.91, 7.195], [2.596, 6.413, 5.789], [7.02, 1.404, 10.135], [10.462, 9.365, 5.387], [7.956, 9.555, 9.92], [6.982, 0.121, 6.801], [2.987, 3.145, 12.133], [4.335, 4.165, 10.142], [2.14, 1.703, 5.677], [0.382, 6.892, 11.628], [5.644, 6.205, 12.156], [4.805, 9.402, 8.602], [7.857, 9.764, 5.733], [9.1, 3.158, 9.049], [5.452, 7.817, 12.29], [8.753, 5.523, 7.605], [1.642, 5.239, 5.191], [2.612, 1.763, 11.412], [5.622, 3.816, 5.926], [9.032, 7.354, 5.77], [8.516, 5.862, 6.041], [8.122, 0.085, 13.246], [4.952, 2.414, 6.275], [10.405, 0.411, 11.2], [9.152, 8.893, 6.199], [4.192, 6.049, 5.77], [2.104, 0.169, 5.125], [2.278, 7.878, 5.084], [9.487, 4.816, 5.18], [2.799, 1.894, 9.826], [0.401, 9.434, 11.529], [5.515, 5.344, 6.442], [2.284, 7.912, 8.166], [5.341, 9.701, 10.178], [2.138, 6.531, 7.344], [2.01, 1.713, 7.313], [8.882, 10.308, 8.792], [1.247, 8.135, 11.144], [0.518, 5.365, 11.039], [7.806, 2.887, 10.038], [3.814, 0.082, 8.193], [1.738, 9.137, 7.27], [10.406, 5.303, 9.536], [7.646, 1.231, 14.274], [6.171, 5.914, 10.645], [3.586, 0.579, 11.953], [6.807, 10.411, 10.646], [0.465, 4.179, 5.605], [3.65, 2.209, 5.328], [6.74, 10.228, 12.281], [7.698, 10.066, 23.583], [2.45, 3.055, 23.6], [7.876, 8.351, 19.456], [2.45, 10.06, 23.588], [4.894, 6.552, 23.65], [2.691, 8.286, 19.427], [6.323, 3.055, 22.109], [10.138, 3.059, 23.646], [7.698, 3.062, 23.577], [1.078, 10.06, 22.117], [10.139, 6.562, 23.64], [9.123, 6.729, 19.433], [9.296, 1.328, 17.975], [1.341, 10.124, 19.946], [3.844, 3.0, 19.842], [5.327, 3.084, 18.406], [8.027, 4.868, 19.521], [2.45, 6.562, 23.599], [4.894, 3.05, 23.644], [1.08, 3.061, 22.126], [2.718, 4.789, 19.532], [8.985, 8.809, 17.611], [10.463, 4.81, 21.831], [5.33, 10.118, 18.235], [2.486, 8.308, 21.637], [3.817, 10.02, 19.613], [9.132, 10.015, 19.797], [3.85, 6.601, 19.702], [7.735, 8.309, 21.632], [5.298, 6.434, 18.28], [10.461, 8.311, 21.825], [6.467, 8.243, 17.974], [2.489, 4.812, 21.644], [8.993, 8.31, 23.214], [3.742, 1.302, 23.222], [8.027, 1.304, 19.612], [1.334, 6.501, 19.913], [7.736, 4.818, 21.628], [2.727, 1.309, 19.467], [4.893, 10.052, 23.647], [9.122, 3.074, 19.78], [10.139, 10.06, 23.64], [8.989, 1.31, 23.211], [7.733, 1.311, 21.625], [1.379, 4.787, 17.979], [6.603, 6.579, 19.961], [10.462, 1.313, 21.827], [5.206, 1.303, 21.825], [6.57, 10.057, 19.928], [5.365, 6.031, 16.055], [5.212, 4.806, 21.834], [3.742, 8.302, 23.222], [6.606, 3.059, 20.013], [10.645, 6.418, 18.094], [8.99, 4.81, 23.214], [10.553, 10.097, 18.319], [6.324, 10.056, 22.114], [1.344, 3.034, 19.934], [6.722, 1.356, 18.092], [7.549, 7.784, 15.512], [2.486, 1.315, 21.637], [5.21, 8.304, 21.832], [6.647, 4.795, 18.114], [7.7, 6.561, 23.593], [5.052, 3.44, 14.055], [1.08, 6.561, 22.122], [6.329, 6.556, 22.119], [3.745, 4.803, 23.227], [10.556, 3.122, 18.304], [10.553, 10.116, 16.096], [4.122, 4.725, 18.058], [4.158, 5.565, 12.352], [0.81, 1.33, 15.582], [5.434, 8.234, 15.659], [5.876, 2.998, 16.344], [6.533, 5.729, 13.4], [9.056, 0.75, 12.047], [9.211, 8.43, 15.723], [4.692, 1.485, 15.192], [4.265, 9.298, 12.315], [7.95, 2.102, 16.279], [2.599, 1.473, 15.228], [4.148, 1.376, 17.879], [4.068, 8.257, 17.67], [8.889, 9.376, 13.94], [9.187, 3.195, 13.238], [7.909, 3.942, 14.972], [5.682, 10.304, 16.219], [1.146, 8.312, 18.099], [10.522, 1.548, 13.995], [10.312, 2.831, 16.222], [6.115, 4.58, 14.962], [9.367, 4.758, 17.945], [4.296, 9.521, 14.088], [1.337, 1.296, 17.896], [10.269, 6.973, 16.061]]}, "notes_on_the_results": {"known_limit": "Where our DFT code holds a lanthanide's 4f shell in the core, it uses pslibrary's PAW files with an added f projector. That projector was set by agreement with VASP, so a repeat in VASP isn't wholly independent. "}, "run_times": ["melt and quench of 2 cells with the learned potential PET-MAD, 64 runs (168 atoms): 1,987 to 5,715 s each on 4 vCPUs (AMD EPYC, Intel Xeon).", "r²SCAN relaxation in our DFT code, 127 runs (168 atoms): 121 to 622 s each on 16 vCPUs (AMD EPYC, Intel Xeon).", "HSE06 single point in our DFT code, 4 runs (168 atoms): 424 to 1,151 s each on 16 vCPUs (AMD EPYC, Intel Xeon)."]}